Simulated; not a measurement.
{"formula": "Fr3Lu(PO4)2", "space_group": "P-3m1", "property": "point defect", "of": {"defect": "Fr vacancy", "site": ["Fr", "2d", "1/3", "2/3", 0.2264]}, "method": {"name": "HSE06 supercell at one k-point, with the atoms held where r²SCAN left them after a search in PBEsol, and corrected for its size", "program": "VASP 6.6.1, with our DFT code for the band gap and the permittivities, and pydefect 0.10.1 for the correction", "known_error": "This sort of defect wasn't checked systematically, but donors' levels deeper than 0.1 eV were 0.3 eV from measured ones on average, and anion vacancies' 0.5 eV; it binds localised holes less deeply than our study in r²SCAN, by up to 2 eV in the widest gaps."}, "notes": ["The remaining notes are on the crystal's structure and ground state.", "Nearly all the compounds of Fr from which the hull is built are copies of like elements' compounds, so a missing competing phase is likelier than usual.", "The gap in r²SCAN is typically 20 to 30% too narrow, by our tests."], "caution": "Some of these results are doubtful; see the notes after them.", "structure": {"cell": {"a": 5.768, "c": 8.76}, "sites": [["Fr", "1a", 0, 0, 0], ["Fr", "2d", "1/3", "2/3", 0.2264], ["Lu", "1b", 0, 0, 0.5], ["P", "2d", "1/3", "2/3", 0.6967], ["O", "2d", "1/3", "2/3", 0.8714], ["O", "6i", 0.1865, 0.8135, 0.6382]], "relaxed_in": "r²SCAN", "starting_structure": "a guess, made by putting other elements into a known structure and scaling its cell"}, "values": {"host_band_gap_eV": 6.08, "stable_charges": [0, -1], "further_charges_may_be_stable": true, "transition_levels": [{"charges": "0/-1", "above_valence_band_eV": null, "below_conduction_band_eV": null}]}, "ground_state": {"method": "r²SCAN", "program": "our DFT code", "energy_above_hull_meV_per_atom": 0, "magnetic_order": "none"}, "notes_on_the_results": {"notes": ["Charges from +1 to −1 were calculated, in a supercell of 56 atoms whose images lie 10.5 Å apart. There, at one mean-value k-point, away from Γ, VASP relaxed six defect structures with PBEsol, and then, with r²SCAN, the best at each charge that the defect held. A relaxation stops, often at its first step in the second functional, once it is predicted to gain under 4 meV more in the first or 8 meV in the second, and that gain is counted. One that runs out of steps may have up to 50 meV left. The size correction (after Kumagai and Oba) uses a static permittivity of 9.5 to 11.4 by axis. Of two sites it is on the one that is lowest at a charge of −1, by 0.14 eV in PBEsol. Its other charges were started only there, and on another site its levels may differ.", "VASP then ran HSE06 on two of the defect's structures and on the perfect cell, with the atoms held. Those are the states that were stable in r²SCAN or might become so, and the hybrid hasn't tested any other charge. The valence-band top is the perfect cell's highest level, moved by r²SCAN's step from its k-point to the true top, and the gap of 6.1 eV is HSE06's by our DFT code. These values leave out spin–orbit coupling, which hardly changes the ground state's gap.", "As the Fermi level rises through the gap, the defect's charge goes from 0 to −1. (0/−1) isn't settled: at a charge of 0, the study in r²SCAN, with self-interaction taken out, traps its hole, and the hybrid binds it less than that study does, and by under 0.6 eV if at all, on a structure from that study. It isn't known whether the defect can turn positive.", "Counting from the valence-band top, the study from r²SCAN's energies, in the same gap, has (0/−1) at 1.32 eV. That study's energy at a charge of 0 isn't plain r²SCAN's, whose self-interaction tends to spread a carrier. The trapped hole's energy is taken from its orbital, as calculated in the same structure without that carrier.", "At a charge of −1, its 10 nearest O (at first 3.11 to 3.44 Å away) move by under 0.05 Å on average, and its 3 nearest P (at first 3.40 Å away) move about 0.05 Å inwards.", "With self-interaction taken out, the study in r²SCAN traps a hole 1.32 eV from the valence-band top, at a charge of 0. Methods can differ by half an eV or more on such a carrier, even on one structure.", "These further numbers aren't settled. A state at a charge of 0 isn't counted, since a carrier is bound less than in r²SCAN with its self-interaction taken out. If it is counted, then by HSE06's own states, at 0 and −1, (0/−1) lies 0.50 eV above the valence-band top.", "No starting structure put a second hole into the first one's distortion, so a state with two may lie lower than any here, which would deepen its level or add one.", "HSE06 often makes so wide a gap too narrow, by a few tenths of an eV or, in the widest, by over 2 eV, so levels may lie further from one edge or both than is given, and one just inside the true gap may be missed."]}, "run_times": {"this_property": ["Our DFT code, r²SCAN single point (14 atoms, 48 k-points): 12 s on 4 vCPUs (Intel Xeon).", "Our DFT code, HSE06 single point with band energies (14 atoms, 36 k-points, bands at 2 k-points): 2.6 min on 16 vCPUs (Intel Xeon).", "Our DFT code, r²SCAN single point with band energies (14 atoms, 100 k-points, bands at 4 k-points): 16 s on 4 vCPUs (Intel Xeon).", "Our DFT code, r²SCAN DFPT Γ-point phonons, permittivity and Born charges with their ground state (14 atoms, 48 k-points, 4×4×4 k-mesh for the field's response in a reduced basis): 3.2 min on 16 vCPUs (AMD EPYC).", "pydefect, finite-size charge corrections, 15 runs: 2 to 3 s each on 4 vCPUs, summing to 33 s.", "Its runs, timed or not, include those on the perfect crystal, and the semilocal search for the defect's structures."]}}